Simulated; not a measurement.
{"formula": "Cd3In2Cl8", "space_group": "C2/m", "property": "band gap under pressure", "method": {"name": "r²SCAN+rVV10, from cells of slightly less and more volume with the shape and atoms relaxed, at 0 K", "program": "dft", "known_error": "In our tests of r²SCAN on nine mostly stiff crystals without moments, the gap's dE/d ln V was on average 1.0 eV from the measured one and its dE/dP 7 meV per GPa, though a soft crystal's error per GPa can be many times that."}, "notes": ["The remaining notes are on the crystal's structure and ground state.", "The gap of a halide in r²SCAN+rVV10 is typically 25 to 35% too narrow, by our tests."], "caution": "Some of these results are doubtful; see the notes after them.", "structure": {"cell": {"a": 15.332, "b": 7.699, "c": 6.709, "beta": 107.53}, "sites": [["Cd", "2a", 0, 0, 0], ["Cd", "4h", 0, 0.2578, 0.5], ["In", "4i", 0.2735, 0, 0.8383], ["Cl", "4i", 0.0995, 0, 0.4016], ["Cl", "4i", 0.3907, 0, 0.5536], ["Cl", "8j", 0.0981, 0.2384, 0.8935]], "relaxed_in": "r²SCAN+rVV10", "starting_structure": "a calculated one from the Alexandria database"}, "values": {"gap_slope_with_pressure_meV_per_GPa": -110, "gap_slope_with_log_volume_eV": 2.32, "least_direct_gap_slope_with_log_volume_eV": 2.48, "hydrostatic_bulk_modulus_GPa": 21.1}, "ground_state": {"method": "r²SCAN+rVV10", "program": "dft", "energy_above_hull_meV_per_atom": 39, "band_gap_eV": 3.15, "magnetic_order": "none"}, "notes_on_the_results": {"notes": ["With 2% less and more volume (steps of 0.02 in ln V), and the shape and atoms relaxed, the pressure changes by +0.46 and −0.39 GPa, which is a bulk modulus of 21.1 GPa. Each 1% of volume changes a by 0.55%, b by 0.35% and c by 0.14%, and the angles too.", "The r²SCAN+rVV10 gap changes by −49 meV when squeezed and by +44 meV when stretched, so dE/d ln V is 2.32 eV and dE/dP is −109.9 meV per GPa.", "The least direct gap changes by −52 meV when squeezed and by +47 meV when stretched, so its dE/d ln V is 2.48 eV and its dE/dP is −117.3 meV per GPa.", "Its elastic constants didn't settle whether the structure is mechanically stable, and these results are for it with its symmetry kept."]}, "run_times": {"this_property": ["r²SCAN+rVV10 relaxation in a fixed cell, 9 runs (13 atoms, 120 k-points): from 10 s (1 step) to 31 s (4 steps) on 16 vCPUs (Intel Xeon), summing to 3.3 min.", "r²SCAN+rVV10 single point with band energies, 3 runs (13 atoms, 30 k-points): from 5 s (bands at 35 k-points) to 11 s (bands at 32 k-points) on 16 vCPUs (Intel Xeon), summing to 25 s.", "Together these used 60 vCPU-minutes."]}}